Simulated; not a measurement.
{"formula": "SrHfWO6", "space_group": "P-31c", "property": "spin–orbit splittings at the band edges", "method": {"name": "r²SCAN with spin–orbit coupling", "program": "dft", "known_error": "In our tests on 11 semiconductors with no atom heavier than tellurium, r²SCAN's split-off energies were typically 5% under the measured ones (in Carrier and Wei, arXiv:cond-mat/0403409), while its gaps are usually too narrow, and its spin splittings have had only one test against measurement (Sakano et al., arXiv:1205.3005)."}, "notes": ["The bands, and so the gap, were made self-consistent with spin–orbit coupling, with no atom moved.", "The crystal has an inversion, which with time reversal keeps every level twofold, so no band's spins are split.", "The remaining notes are on the crystal's structure and ground state.", "In a wide-gap oxide of Ti, V, Nb, Ta, Mo or W, the gap in r²SCAN is typically 0 to 15% below the measured edge of absorption, by our tests."], "structure": {"cell": {"a": 5.354, "c": 10.536}, "sites": [["Sr", "2b", 0, 0, 0], ["Hf", "2c", "1/3", "2/3", 0.25], ["W", "2d", "2/3", "1/3", 0.25], ["O", "12i", 0.021, 0.3894, 0.6467]], "relaxed_in": "r²SCAN", "starting_structure": "a calculated one from the Alexandria database"}, "values": {"r²SCAN_gap_without_the_coupling_eV": 3.92, "r²SCAN_gap_with_the_coupling_eV": 3.84, "valence_top_at": "M", "conduction_bottom_at": "Γ", "valence_spin_splitting_meV": 0, "valence_spin_splitting_coefficient_α_eV_Å": 0, "conduction_spin_splitting_meV": 0, "conduction_spin_splitting_coefficient_α_eV_Å": 0}, "ground_state": {"method": "r²SCAN", "program": "dft", "energy_above_hull_meV_per_atom": 101, "magnetic_order": "none"}, "notes_on_the_results": {"notes": ["Without the coupling, neither edge is a threefold level that lies clear of the other bands, so no split-off energy is given."]}, "run_times": {"this_property": ["r²SCAN+SOC single point with band energies (18 atoms, 48 k-points, with a search for the band edges over many further k-points): 16 s on 16 vCPUs (AMD EPYC)."]}}